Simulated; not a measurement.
{"formula": "NaLi2TlI4", "space_group": "I-42m", "property": "relaxed structure and formation energy", "method": {"name": "r²SCAN+rVV10", "program": "our DFT code"}, "notes": ["A learned potential took the relaxation's first steps, and DFT finished it. No distortion of lower symmetry was looked for, except any that an order of spins or orbitals brings, so the crystal may be unstable against one.", "The values with spin–orbit coupling rest on a further run, with no atom moved. All the others leave it out. In our tests on six compounds, our DFT code and VASP differed by 0.01 eV per atom on average in the coupling's effect on the formation energy.", "The hull is built from a list of measured and predicted phases of these elements, in the same method. Most of those were relaxed by a learned potential and then loosely by DFT, which in a few left the potential's cell as it was.", "Without spin–orbit coupling, which lowers free atoms of Tl, Pb, Bi and Po, the cohesive energy is too high.", "The formation energy is relative to bcc Na, bcc Li, hcp Tl and solid I₂.", "Our list of phases has no other structure of this formula, so none was compared.", "Without spin–orbit coupling, the gap in r²SCAN+rVV10 of a halide of Tl or Pb is typically about 10% too narrow.", "With spin–orbit coupling a gap in r²SCAN+rVV10 is usually too narrow, so it needn't be nearer the real one than the gap without."], "values": {"formation_energy_eV_per_atom": -1.127, "energy_above_hull_meV_per_atom": 104, "cohesive_energy_eV_per_atom": 2.69, "band_gap_eV": 3.45, "gap_is_direct": false, "least_direct_gap_eV": 3.71, "density_g_per_cm3": 3.85, "volume_Å3_per_atom": 40.38, "magnetic_order": "none", "formation_energy_with_spin_orbit_eV_per_atom": -1.096, "band_gap_with_spin_orbit_eV": 2.94, "least_direct_gap_with_spin_orbit_eV": 3.28, "dimensions_of_bonding": 3, "is_polar": false, "nearest_neighbours_Å": {"Li–I": 2.79, "Na–I": 3.04, "Tl–I": 3.34}, "neighbours": {"Na": "4 I at 3.04 Å [NaI₄ tetrahedron, angles 91 to 119°]", "Li": "4 I at 2.79 Å [LiI₄ tetrahedron, angles 105 to 118°]", "Tl": "4 I at 3.34 Å [TlI₄ tetrahedron, angles 101 to 114°]", "I": "2 Li at 2.79 Å, 1 Na at 3.04 Å and 1 Tl at 3.34 Å"}, "lowest_mixture_of_other_formulas": [{"formula": "LiI", "space_group": "Fm-3m", "share_of_atoms": 0.5, "formation_energy_eV_per_atom": -1.365, "structure_is_from": "the Materials Project"}, {"formula": "NaI", "space_group": "Fm-3m", "share_of_atoms": 0.25, "formation_energy_eV_per_atom": -1.472, "structure_is_from": "the Materials Project"}, {"formula": "TlI", "space_group": "Cmcm", "share_of_atoms": 0.25, "formation_energy_eV_per_atom": -0.724, "structure_is_from": "the Materials Project"}], "energy_above_that_mixture_meV_per_atom": 104}, "structure": {"cell": {"a": 6.731, "c": 14.261}, "sites": [["Na", "2a", 0, 0, 0], ["Li", "4d", 0, 0.5, 0.25], ["Tl", "2b", 0, 0, 0.5], ["I", "8i", 0.2287, 0.2287, 0.1489]], "relaxed_in": "r²SCAN+rVV10", "before_relaxation": {"source": "a calculated one from the Alexandria database", "space_group": "I-42m", "cell": {"a": 6.941, "c": 14.079}, "sites": [["Na", "2a", 0, 0, 0], ["Li", "4d", 0, 0.5, 0.25], ["Tl", "2b", 0, 0, 0.5], ["I", "8i", 0.2294, 0.2294, 0.1498]]}}, "notes_on_the_results": {"notes": ["Through its 4 I, Na shares corners with 8 Li and 4 Tl. Through its 4 I, Li shares corners with 4 Na, 4 Li (Li–I–Li 117°) and 4 Tl. Through its 4 I, Tl shares corners with 4 Na and 8 Li.", "No moments survive from a start with parallel spins.", "The band gap is indirect, from a point near k = (0.4, 0, 0) to the zone-boundary point k = (0, 0, 1). The least direct gap lies at a point near k = (0.46, 0, 0.05). Here k is in the reciprocal axes of the conventional cell."], "on_the_method": {"known_error": "On compounds with a large volume per atom in our tests, it missed measured formation enthalpies by 0.06 eV per atom and volumes by 1.7% on average. Its competing phases and elements may have used any of our builds. Put on one zero, their energies agreed within 0.13 meV per atom in nine of ten, but about one magnetic run in fifty ended in another state."}}, "run_times": {"relaxation_and_ground_state": ["The learned potential PET-MAD, first guess at the structure, which DFT may not use (8 atoms): 11 s on 4 vCPUs (Intel Xeon).", "Our DFT code, r²SCAN+rVV10 single point, 2 runs (8 atoms): 6 s (16 k-points) and 16 s (32 k-points, spin-polarised) on 4 vCPUs (Intel Xeon).", "Our DFT code, r²SCAN+rVV10 relaxation (8 atoms, 32 k-points, 6 steps): 16 s on 4 vCPUs (Intel Xeon).", "Our DFT code, r²SCAN+rVV10 relaxation (8 atoms, 147 k-points, 2 steps): 7 s on 16 vCPUs (Intel Xeon).", "Our DFT code, r²SCAN+rVV10 single point with band energies, 3 runs (8 atoms, 32 k-points): from 13 s (bands at 30 k-points) to 16 s (bands at 27 k-points) on 4 vCPUs (Intel Xeon), summing to 44 s.", "Our DFT code, r²SCAN+rVV10+SOC single point with band energies, 2 runs (8 atoms, 16 k-points): 11 s (bands at 10 k-points) and 11 s (with a search for the band edges over many further k-points) on 16 vCPUs (Intel Xeon).", "Together these used 14 vCPU-minutes."]}}